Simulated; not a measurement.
{"material": "amorphous La₂O₃", "defect": "interstitial Al", "method": "These results are calculated by density functional theory, in the hybrid HSE06 unless a key names another functional. The film is modelled by 6 periodic cells, with no surface, which were chosen from 9 for a low energy and a wide gap. First the learned potential PET-MAD-S 1.6 quenched them from the melt at about 400 K/ps, with springs to keep hot anions from pairing. r²SCAN then aged each by keeping whichever of over 100 local disturbances lowered it, and r²SCAN+rVV10 relaxed it to zero stress. Plain r²SCAN then relaxed its atoms once more. Each site is a random hollow of a cell. The film only relaxes about the defect, and isn't melted or annealed with it, so an impurity that was there during growth may be bonded otherwise. The search can move the defect by a bond or more, and to another place at each charge. Our plane-wave PAW DFT code relaxed each charge at fixed volume and spin, first in r²SCAN (500 eV) from distorted starts and from the neighbouring charges' structures, and then in HSE06 (450 eV) from the best of those, at Γ. Spin–orbit coupling and zero-point motion are left out. Charged cells have Kumagai and Oba's correction, and vertical levels that of Gake et al., both in our own code, with the film's dielectric constants from perturbation theory in r²SCAN, at Γ in one to three of its cells.", "known_error": "In our tests, mostly on vacancies, H and main-group guests in oxides and nitrides, a site's thermodynamic level in HSE06 moved by 0.05 eV in VASP at the same structures (root mean square), by 0.2 in a cell four times as large, and by 0.2 with 60% more starts, which moved a mean of six sites by 0.1. Most hardly moved, and a few by 1 eV or more. Those starts moved HSE06's vertical levels by 0.4 eV, and formation energies in both HSE06 and r²SCAN by 0.2, apart from two sites in Si₃N₄. Where we compared them, HSE06's gaps of such cells lay from about 1.5 eV under measured ones (SiO₂ and AlN) to about 1 over (Nb₂O₅), so whether a level near an edge is in a real film's gap isn't settled.", "check_against_measurements": "In HSE06, eleven vertical levels in amorphous oxides were 0.9 eV from measured absorption, photoemission and detrapping energies (root mean square), which misses our bar of 0.6, though an absorption also has the attraction that these leave out. The error in a change was 1.2 eV, against 2.1 for predicting none. HSE06's thermodynamic levels in two silicate glasses failed against redox potentials in melts: under 80% of pairs were in order, and changes were worse than predicting none. A melt compensates each charge and these cells don't, and the errors follow the defect's charge, by about 1 eV for each unit.", "warnings": [], "definitions": "A level is the Fermi level at which two relaxed charges are equal in energy, whatever barrier lies between them. A vertical level keeps the atoms of its first charge, and has no attraction between electron and hole. Each method's edges are its own highest filled and lowest empty levels of the same cell with nothing added. They can be tail states, and they and the film's own traps can lie on the miscoordinated atoms that a fast quench leaves. U is the level at which a charge gains an electron less that at which it loses one. It is given only at sites where every carrier is on or beside the defect, and the spin on the Al changes in both steps with no bond between anions made or broken, so its mean needn't be the difference of the mean levels. A carrier counts as spread if under about half of it lies in a sphere of 15 atoms' volume. So small a cell can't hold a shallow, hydrogen-like state. A state with no unpaired electron is spin-restricted. Each method has its own state of each charge, which is the lowest that it found, except that one with a spread carrier has to be 0.7 eV lower to count, and one with a carrier trapped elsewhere 0.5 eV. Charges that weren't tried can be lower, as the film itself can trap further carriers. A bond is any contact within 0.45 Å of the covalent radii's sum that no third atom bridges at over 80°. Formation energies have the Fermi level at the method's own valence edge, and exchange atoms with fcc Al. They leave out what the glass itself gained, where undoing the defect shows a gain. If the Al held all the change, its formal valence would be the charge.", "charges_tried": ["+3", "+2", "+1"], "sites": 4, "further_sites_left_out_as_their_cells_began_to_crystallise_in_the_search": ["site 2 of 6", "site 4 of 6"], "levels": [{"charges": "+3/+2", "above_valence_edge_in_hse06_ev": {"mean": 3.91, "standard_deviation": 0.47, "sites": 4}, "below_conduction_edge_in_hse06_ev": {"mean": 0.82, "standard_deviation": 0.44, "sites": 4}, "above_valence_edge_by_site_in_hse06_ev": [4.12, 4.44, 3.7, 3.36], "above_valence_edge_where_all_carriers_are_on_or_beside_the_defect_in_hse06_ev": {"mean": 4.44, "sites": 1}, "above_valence_edge_in_r2scan_ev": {"mean": 3.12, "standard_deviation": 0.47, "sites": 4}, "notes_on_hse06": ["At 3 of the 4 sites a carrier lies mainly on the film's atoms beyond the defect's first neighbours at charge +2, in a trap that the film has anyway or that the defect made."]}, {"charges": "+2/+1", "above_valence_edge_in_hse06_ev": {"mean": 3.94, "standard_deviation": 0.36, "sites": 4}, "below_conduction_edge_in_hse06_ev": {"mean": 0.78, "standard_deviation": 0.32, "sites": 4}, "above_valence_edge_by_site_in_hse06_ev": [4.16, 3.5, 4.31, 3.8], "above_valence_edge_where_all_carriers_are_on_or_beside_the_defect_in_hse06_ev": {"mean": 3.5, "sites": 1}, "above_valence_edge_in_r2scan_ev": {"mean": 3.24, "standard_deviation": 0.33, "sites": 4}, "notes_on_hse06": ["At 3 of the 4 sites a carrier lies mainly on the film's atoms beyond the defect's first neighbours at charge +2, in a trap that the film has anyway or that the defect made."]}, {"charges": "+3/+1", "above_valence_edge_in_hse06_ev": {"mean": 3.92, "standard_deviation": 0.24, "sites": 4}, "below_conduction_edge_in_hse06_ev": {"mean": 0.8, "standard_deviation": 0.16, "sites": 4}, "above_valence_edge_by_site_in_hse06_ev": [4.14, 3.97, 4.0, 3.58], "above_valence_edge_in_r2scan_ev": {"mean": 3.18, "standard_deviation": 0.23, "sites": 4}}], "vertical_levels": [{"from_charge": "+2", "to_charge": "+3", "above_valence_edge_in_hse06_ev": {"mean": 1.7, "sites": 1}, "below_conduction_edge_in_hse06_ev": {"mean": 2.97, "sites": 1}, "above_valence_edge_by_site_in_hse06_ev": [null, 1.7, null, null], "notes_on_hse06": ["At 3 of the 4 sites there is no value, as a carrier lay away from the defect, the orbital nearest the gap wasn't the defect's, the changed state wasn't found on it, or a calculation failed. The mean leaves such sites out."]}, {"from_charge": "+1", "to_charge": "+2", "above_valence_edge_in_hse06_ev": {"mean": 2.28, "standard_deviation": 0.35, "sites": 4}, "below_conduction_edge_in_hse06_ev": {"mean": 2.45, "standard_deviation": 0.32, "sites": 4}, "above_valence_edge_by_site_in_hse06_ev": [2.39, 2.43, 2.53, 1.76]}], "u_by_charge_in_hse06_ev": {"+2": {"mean": -0.93, "sites": 1}}, "states_in_hse06": [{"charge": "+3", "sites_where_it_is_the_lowest_of_the_charges_tried_somewhere_in_the_gap": 4, "sites_by_unpaired_electrons": {"0": 4}, "bonds_of_the_added_Al": {"O": {"mean_number": 4.0, "mean_length_angstrom": 1.79}}, "formation_energy_in_r2scan_ev": {"mean": -8.59, "standard_deviation": 0.49, "sites": 4}}, {"charge": "+2", "sites_by_where_its_carriers_lie": {"some trapped elsewhere in the film": 3, "on or beside the defect": 1}, "sites_where_it_is_the_lowest_of_the_charges_tried_somewhere_in_the_gap": 3, "sites_by_unpaired_electrons": {"1": 4}, "sites_by_element_with_most_spin": {"La": 3, "Al": 1}, "the_guests_spin_and_bonds_are_of": "the 1 of these sites with no carrier elsewhere", "spin_on_the_added_Al_where_the_state_has_unpaired_electrons": {"mean": 0.46, "sites": 1}, "bonds_of_the_added_Al": {"O": {"mean_number": 3.0, "mean_length_angstrom": 1.77}}, "formation_energy_in_r2scan_ev": {"mean": -5.47, "standard_deviation": 0.57, "sites": 4}}, {"charge": "+1", "sites_by_where_its_carriers_lie": {"on or beside the defect": 4}, "sites_where_it_is_the_lowest_of_the_charges_tried_somewhere_in_the_gap": 4, "sites_by_unpaired_electrons": {"0": 4}, "bonds_of_the_added_Al": {"O": {"mean_number": 3.0, "mean_length_angstrom": 1.86}, "La": {"mean_number": 0.8, "mean_length_angstrom": 3.35}}, "formation_energy_in_r2scan_ev": {"mean": -2.23, "standard_deviation": 0.79, "sites": 4}}], "film": {"cells": 6, "atoms_in_a_cell": {"La": 42, "O": 63}, "atoms_of_all_its_cells_by_number_of_bonds_in_r2scan": {"La": {"5": 21, "6": 139, "7": 86, "8": 6}, "O": {"3": 15, "4": 277, "5": 82, "6": 4}}, "density_in_r2scan_rvv10_g_per_cm3": 6.2, "static_dielectric_constant_in_r2scan": 27.33, "electronic_dielectric_constant_in_r2scan": 4.31, "gap_in_hse06_ev": 4.76, "gap_in_r2scan_ev": 3.74, "cells_found_to_trap_one_hole_stably_with_nothing_added_in_hse06": "6 of 6", "level_of_that_hole_above_valence_edge_in_hse06_ev": {"mean": 0.87, "standard_deviation": 0.08, "sites": 6}, "cells_found_to_trap_one_electron_stably_with_nothing_added_in_hse06": "6 of 6", "level_of_that_electron_above_valence_edge_in_hse06_ev": {"mean": 4.09, "standard_deviation": 0.18, "sites": 6}}, "run_times": ["a batch of r²SCAN relaxations in our DFT code, 142 runs (105 to 106 atoms): 15 to 893 s each on 16 vCPUs (AMD EPYC, Intel Xeon).", "a batch of HSE06 relaxations in our DFT code, 30 runs (105 to 106 atoms): 55 to 625 s each on 16 vCPUs (AMD EPYC).", "a batch of HSE06 single points in our DFT code, 6 runs (106 atoms): 82 to 184 s each on 16 vCPUs (AMD EPYC)."]}